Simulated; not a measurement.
{"formula": "RuSbAs", "space_group": "Pmn2_1", "property": "relaxed structure and formation energy", "method": {"name": "r²SCAN", "program": "dft", "known_error": "On compounds other than oxides and halides in our tests, it missed measured formation enthalpies by 0.06 eV per atom and volumes by 1.6% on average. Its competing phases and elements may have used any of our builds. Put on one zero, their energies agreed within 0.13 meV per atom in nine of ten, but about one magnetic run in fifty ended in another state."}, "notes": ["A learned potential took the relaxation's first steps, and DFT finished it. No distortion of lower symmetry was looked for, except any that an order of spins or orbitals brings, so the crystal may be unstable against one.", "The values with spin–orbit coupling rest on a further run, with no atom moved. All the others leave it out.", "The hull is built from a list of measured and predicted phases of these elements, in the same method. Most of those were relaxed by a learned potential and then loosely by DFT, which in a few left the potential's cell as it was.", "In our tests the cohesive energies of 22 transition metals missed by 0.4 eV per atom on average, and a compound carries its elements' errors in proportion."], "caution": "Some of these results are doubtful; see the notes after them.", "values": {"formation_energy_eV_per_atom": -0.346, "energy_above_hull_meV_per_atom": 23, "cohesive_energy_eV_per_atom": 4.25, "band_gap_eV": 0.41, "gap_is_direct": false, "least_direct_gap_eV": 0.85, "density_g_per_cm3": 8.61, "volume_Å3_per_atom": 19.15, "magnetic_order": "none", "formation_energy_with_spin_orbit_eV_per_atom": -0.344, "band_gap_with_spin_orbit_eV": 0.37, "least_direct_gap_with_spin_orbit_eV": 0.82, "dimensions_of_bonding": 3, "is_polar": true, "nearest_neighbours_Å": {"Ru–As": 2.48, "Ru–Sb": 2.62}, "neighbours": {"Ru": "3 As (2 at 2.48 and 1 at 2.49 Å), 3 Sb (1 at 2.62 and 2 at 2.67 Å) and 2 Ru at 3.12 Å", "Sb": "3 Ru (1 at 2.62 and 2 at 2.67 Å), 1 As at 2.69 Å and 2 Sb at 3.12 Å", "As": "3 Ru (2 at 2.48 and 1 at 2.49 Å) and 1 Sb at 2.69 Å"}, "lowest_mixture_of_other_formulas": [{"formula": "RuAs2", "space_group": "Pnnm", "share_of_atoms": 0.5, "formation_energy_eV_per_atom": -0.451, "structure_is_from": "the Materials Project"}, {"formula": "RuSb2", "space_group": "Pnnm", "share_of_atoms": 0.5, "formation_energy_eV_per_atom": -0.286, "structure_is_from": "the Materials Project"}], "energy_above_that_mixture_meV_per_atom": 23}, "measured": ["Measured on RuAsSb (loellingite, Pnnm): density 8.45 g/cm³ (298 K)."], "structure": {"cell": {"a": 3.117, "b": 5.703, "c": 6.463}, "sites": [["Ru", "2a", 0, 0.2298, 0], ["Sb", "2a", 0, 0.4205, 0.369], ["As", "2a", 0, 0.066, 0.6432]], "relaxed_in": "r²SCAN", "before_relaxation": {"source": "a calculated one from the Open Quantum Materials Database", "space_group": "Pmn2_1", "cell": {"a": 3.126, "b": 5.742, "c": 6.485}, "sites": [["Ru", "2a", 0, 0.2298, 0], ["Sb", "2a", 0, 0.4207, 0.3685], ["As", "2a", 0, 0.0668, 0.6458]]}}, "notes_on_the_results": {"notes": ["With a gap as narrow as this crystal's, r²SCAN can put the wrong valley lowest, as it does in Ge.", "Through its 3 As, Ru shares corners with 6 Ru (Ru–As–Ru 78 to 127°). That count leaves out Sb.", "The formation energy is relative to hcp Ru, rhombohedral Sb and black As (not its usual form).", "Another structure of this formula, one from the Materials Project in space group P2/m, lies 80 meV per atom above the crystal.", "No moments survive from a start with parallel spins.", "The band gap is indirect, from a point near k = (0.13, 0.37, 0.02) to a point near k = (0.26, 0, 0). The least direct gap lies at a point near k = (0.25, 0, 0.32). Here k is in the reciprocal axes of the conventional cell.", "In r²SCAN, a gap as narrow as this crystal's is often half the real one, or less."]}, "run_times": {"relaxation_and_ground_state": ["The learned potential PET-MAD, first guess at the structure, which DFT may not use (6 atoms): 13 s on 4 vCPUs (Intel Xeon).", "r²SCAN single point, 4 runs (6 atoms): from 10 s (108 k-points) to 20 s (384 k-points) on 4 vCPUs (AMD EPYC), summing to 59 s.", "r²SCAN relaxation (6 atoms, 168 k-points, 8 steps): 28 s on 4 vCPUs (AMD EPYC).", "r²SCAN single point with band energies, 4 runs (6 atoms, 200 k-points): from 12 s (bands at 13 k-points) to 26 s (bands at 212 k-points) on 4 vCPUs (AMD EPYC), summing to 69 s.", "r²SCAN+SOC single point with band energies (6 atoms, 108 k-points, bands at 16 k-points): 29 s on 4 vCPUs (AMD EPYC).", "Together these used 13 vCPU-minutes."]}}